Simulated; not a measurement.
{"formula": "La3ZrZn4", "space_group": "P4/mmm", "property": "a calculation that gave no result", "of": {"calculation": "magnetocrystalline anisotropy", "settings": {"functional": "r2SCAN", "self-consistent": false}}, "method": {"name": "magnetocrystalline anisotropy, for the crystal as relaxed in r²SCAN", "program": "dft"}, "caution": "The crystal's structure or ground state is in some doubt; see the notes after the results.", "structure": {"cell": {"a": 3.602, "c": 14.854}, "sites": [["La", "1a", 0, 0, 0], ["La", "2g", 0, 0, 0.2669], ["Zr", "1b", 0, 0, 0.5], ["Zn", "2h", 0.5, 0.5, 0.1325], ["Zn", "2h", 0.5, 0.5, 0.4055]], "relaxed_in": "r²SCAN", "starting_structure": "a calculated one from the Alexandria database"}, "ground_state": {"method": "r²SCAN", "program": "dft", "energy_above_hull_meV_per_atom": 48, "magnetic_order": "antiferromagnetic"}, "notes_on_the_results": {"notes": ["The anisotropy is not settled, since the spins' response to spin–orbit coupling could not be solved.", "The remaining notes are on the crystal's structure and ground state.", "DFT often gives a metal weak moments that the real one lacks, so this one's may not be real."]}, "run_times": {"this_calculation": ["r²SCAN single point with force-theorem magnetic anisotropy, stopped by an error (16 atoms, 150 k-points, spin-polarised): 41 s on 16 vCPUs (AMD EPYC)."]}}